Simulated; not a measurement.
{"formula": "Zr6MoAu", "space_group": "I4/mmm", "property": "electric field gradients and quadrupole couplings", "method": {"name": "r²SCAN", "program": "dft", "known_error": "These runs use's own PAW data, which differ from the ground state's."}, "notes": ["The gradients are for atoms at rest. Vzz is the tensor's principal value of largest size. A coupling is the size of eQVzz/h, for the isotope's tabulated quadrupole moment Q (Stone, IAEA, INDC(NDS)-0833, 2021). A site's number counts its element's sites in the structure's order.", "Spin–orbit coupling is left out, which can move the gradients at and beside Au. In our tests it moved some heavy elements' by next to nothing, and Bi's in Bi₂Se₃ by over half."], "caution": "Some of these results are doubtful; see the notes after them.", "structure": {"cell": {"a": 4.703, "c": 15.282}, "sites": [["Zr", "4e", 0, 0, 0.2435], ["Zr", "8g", 0, 0.5, 0.1121], ["Mo", "2a", 0, 0, 0], ["Au", "2b", 0, 0, 0.5]], "relaxed_in": "r²SCAN", "starting_structure": "a calculated one from the Alexandria database"}, "values": {"sites": {"Zr1": {"Vzz_1e21_V_per_m2": 1.77, "asymmetry": 0.0, "isotope": "91Zr", "quadrupole_coupling_size_MHz": 7.52, "highest_NQR_line_MHz": 2.26}, "Zr2": {"Vzz_1e21_V_per_m2": 1.02, "asymmetry": 0.93, "isotope": "91Zr", "quadrupole_coupling_size_MHz": 4.32, "highest_NQR_line_MHz": 1.16}, "Mo": {"Vzz_1e21_V_per_m2": -7.93, "asymmetry": 0.0, "isotope": "95Mo", "quadrupole_coupling_size_MHz": 4.22, "highest_NQR_line_MHz": 1.27}, "Au": {"Vzz_1e21_V_per_m2": 0.87, "asymmetry": 0.0, "Vzz_axis": "along c", "isotope": "197Au", "quadrupole_coupling_size_MHz": 11.5, "highest_NQR_line_MHz": 5.73}}}, "ground_state": {"method": "r²SCAN", "program": "dft", "energy_above_hull_meV_per_atom": 89, "magnetic_order": "none"}, "notes_on_the_results": {"notes": ["At Au, a coarser mesh of k-points changes the gradient by 7%.", "By Löwdin's projections in the DFT code, Au's d orbitals hold 9.49 electrons, and dxy + dx²−y² − (dxz + dyz)/2 − dz² is −0.02, with z along the axis of Vzz. These counts move charge from anions to cations, so they compare only between sites with like neighbours, and to about 0.03 electron. A positive imbalance makes Vzz more positive, but uneven p orbitals, which aren't counted, often outweigh it.", "The gradient at Au is less sure than the known error says. Those of linear gold(I) were 11 to 38% too small, and those of square-planar gold(III) up to 1.9 mm/s off, most of all where the measured one is near zero.", "At Zr1, Zr2 and Mo, a coarser mesh of k-points may change the gradient by up to a quarter, or by 0.04 × 10²¹ V/m² where it is small.", "Where the asymmetry is near 1, Vzz's sign and axis say little."]}, "run_times": {"this_property": ["r²SCAN single point with electric field gradients (8 atoms, 2,352 k-points): 34 s on 4 vCPUs (AMD EPYC).", "r²SCAN single point with electric field gradients on a coarser k-mesh as a check (8 atoms, 1,125 k-points): 30 s on 4 vCPUs (Intel Xeon).", "r²SCAN single point (8 atoms, 512 k-points): 17 s on 4 vCPUs (AMD EPYC).", "Together these used 5.4 vCPU-minutes."]}}